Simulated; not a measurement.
{"formula": "Y5GeBi4", "space_group": "I4/m", "property": "plasma frequency and Fermi velocity", "method": {"name": "r²SCAN+rVV10", "program": "The DFT code and BoltzTraP2 26.3.1", "known_error": "In our tests on 28 metals, its plasma frequencies missed the measured ones by 13% in the median and were mostly too high, most of all in the magnets Fe and FeSn, at 1.7 and 2.6 times the measured."}, "notes": ["BoltzTraP2 interpolated the bands from 112 irreducible k-points. The sums over the Fermi surface are at 300 K, without spin–orbit coupling. The plasma frequency is Drude's, unscreened. All electrons are taken to have one mean free path λ, which isn't calculated. Correlations that make electrons heavier are left out."], "values": {"plasma_frequency_eV": 2.97, "rms_fermi_velocity_1e5_m_per_s": 6.31, "resistivity_times_mean_free_path_1e-16_ohm_m2": 37.0, "lowest_plasma_frequency_eV": 2.96, "highest_plasma_frequency_eV": 2.99, "resistivity_times_mean_free_path_along_best_axis_1e-16_ohm_m2": 36.6, "resistivity_times_mean_free_path_along_worst_axis_1e-16_ohm_m2": 37.2}, "structure": {"cell": {"a": 9.81, "c": 6.216}, "sites": [["Y", "2a", 0, 0, 0], ["Y", "8h", 0.2167, 0.4027, 0], ["Ge", "2b", 0, 0, 0.5], ["Bi", "8h", 0.0936, 0.6966, 0]], "relaxed_in": "r²SCAN+rVV10", "starting_structure": "a calculated one from the Alexandria database"}, "ground_state": {"method": "r²SCAN+rVV10", "program": "dft", "energy_above_hull_meV_per_atom": 51, "magnetic_order": "none"}, "notes_on_the_results": {"notes": ["The plasma frequency is 2.96 eV in the ab plane and 2.99 along c, with a root mean square of 2.97. On their own k-mesh, these sums have 0.25 states per eV and atom at the Fermi level.", "The resistivity times λ is 37.2 × 10⁻¹⁶ Ω m² in the ab plane and 36.6 along c, with a harmonic mean of 37.0."]}, "run_times": {"this_property": ["r²SCAN+rVV10 single point with band energies, 3 runs (10 atoms, 160 k-points): from 7 s (bands at 42 k-points) to 21 s (bands at 320 k-points) on 16 vCPUs (AMD EPYC), summing to 40 s.", "BoltzTraP2, band interpolation and Boltzmann transport, 2 runs (10 atoms, 6 bands): 4 s (42 irreducible k-points) and 5 s (112 irreducible k-points) on 4 vCPUs (AMD EPYC).", "Together these used 11 vCPU-minutes."]}}